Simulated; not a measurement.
{"formula": "Ba2Sr6RhIr", "space_group": "Fm-3m", "property": "plasma frequency and Fermi velocity", "method": {"name": "r²SCAN", "program": "The DFT code and BoltzTraP2 26.3.1", "known_error": "In our tests on 28 metals, its plasma frequencies missed the measured ones by 13% in the median and were mostly too high, most of all in the magnets Fe and FeSn, at 1.7 and 2.6 times the measured."}, "notes": ["BoltzTraP2 interpolated the bands from 120 irreducible k-points. The sums over the Fermi surface are at 300 K, without spin–orbit coupling. The plasma frequency is Drude's, unscreened. All electrons are taken to have one mean free path λ, which isn't calculated. Correlations that make electrons heavier are left out.", "These are the figures of the magnetic order that is given, and can change much with that order.", "The remaining notes are on the crystal's structure and ground state.", "r²SCAN can give a metal moments that are too large, or that the real one lacks, and can choose the wrong order."], "caution": "The crystal's structure or ground state is in some doubt; see the notes after the results.", "structure": {"cell": {"a": 12.07}, "sites": [["Ba", "8c", 0.25, 0.25, 0.25], ["Sr", "24e", 0.2513, 0, 0], ["Rh", "4a", 0, 0, 0], ["Ir", "4b", 0.5, 0.5, 0.5]], "relaxed_in": "r²SCAN", "starting_structure": "a calculated one from the Alexandria database"}, "values": {"plasma_frequency_eV": 2.15, "rms_fermi_velocity_1e5_m_per_s": 3.89, "resistivity_times_mean_free_path_1e-16_ohm_m2": 43.4, "spin_polarisation_of_current_percent": -33}, "ground_state": {"method": "r²SCAN", "program": "dft", "energy_above_hull_meV_per_atom": 75, "magnetic_order": "ferromagnetic", "kind_of_order_is_decided_in_this_method": false}, "notes_on_the_results": {"notes": ["The mean plasma frequency is 1.24 eV for the majority spin and 1.76 eV for the minority spin, which add in squares. In these sums the two spins have 0.14 and 0.37 states per eV and atom, with root-mean-square velocities of 4.30 and 3.73 × 10⁵ m/s. With one relaxation time, the current's spin polarisation is 33%, in favour of the minority spin.", "The remaining notes are on the crystal's structure and ground state.", "The magnetic order is undecided, since the lowest states are too close to rank with confidence."]}, "run_times": {"this_property": ["r²SCAN single point with band energies, 7 runs (10 atoms, 6×6×6 k-mesh, spin-polarised): from 18 s (bands at 16 k-points) to 99 s (bands at 320 k-points) on 16 vCPUs (Intel Xeon), summing to 5.8 min.", "BoltzTraP2, band interpolation and Boltzmann transport, 4 runs (10 atoms): from 3 s (11 bands, 16 irreducible k-points) to 4 s (12 bands, 56 irreducible k-points) on 4 vCPUs (AMD EPYC), summing to 13 s.", "Together these used 93 vCPU-minutes."]}}